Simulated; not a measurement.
{"material": "amorphous Zr₅₈Al₃₇Ti₅ oxide", "nominal_atomic_percent": {"Al": 13.14, "O": 64.48, "Ti": 1.78, "Zr": 20.6}, "how_its_cells_were_made": "The learned potential PET-MAD-S 1.6 cooled 6 melts of about 100 atoms (starting temperature 3400 to 3900 K) at 74 to 87 K/ps, with its pressure corrected to DFT's, to 45% of their starting temperature, and then to 300 K in a few ps. VASP, in r²SCAN+rVV10 without spin, then relaxed each glass's atoms and volume at 0 K. Springs kept the hot anions from pairing. So fast a quench leaves more disorder than a real glass has, and the composition may really crystallise or unmix.", "cell": "Number 1 of 6. One cell's values scatter about the glass's.", "atoms_in_the_cell": {"Al": 14, "O": 67, "Ti": 2, "Zr": 21}, "structure": {"method": "A learned potential's quench, last relaxed in r²SCAN+rVV10 by our DFT code.", "cubic_cell_side_angstrom": 10.733, "positions_angstrom": {"Al": [[0.33, 2.28, 0.15], [4.08, 6.85, 7.64], [3.26, 2.13, 9.69], [3.1, 1.47, 3.13], [9.54, 3.39, 2.91], [2.59, 7.9, 4.26], [4.14, 3.41, 1.13], [5.37, 4.57, 9.21], [7.17, 3.82, 1.06], [2.13, 9.6, 1.51], [5.57, 7.72, 5.45], [1.7, 7.93, 9.51], [10.52, 8.6, 2.82], [5.68, 0.73, 4.84]], "O": [[5.37, 9.71, 9.55], [0.06, 2.08, 6.97], [8.38, 3.14, 7.51], [1.62, 8.44, 2.86], [0.01, 4.99, 7.91], [2.6, 5.87, 7.72], [6.55, 6.94, 4.05], [6.34, 8.03, 1.54], [4.71, 5.08, 3.87], [10.04, 5.89, 5.42], [10.49, 10.42, 8.63], [1.83, 5.47, 2.61], [5.58, 4.16, 1.68], [8.8, 0.51, 3.52], [7.99, 2.97, 2.37], [3.91, 3.92, 10.13], [10.48, 2.26, 1.89], [6.44, 0.07, 1.58], [4.91, 6.24, 9.08], [6.58, 10.04, 4.28], [2.02, 0.41, 2.34], [1.76, 1.49, 10.31], [4.28, 1.74, 0.53], [1.93, 1.76, 4.45], [1.27, 9.16, 10.72], [8.24, 0.64, 6.57], [5.29, 0.28, 6.51], [4.31, 8.28, 4.11], [3.37, 8.26, 9.09], [10.13, 7.49, 1.54], [4.5, 0.59, 3.59], [9.85, 5.07, 2.8], [4.62, 1.34, 8.76], [3.18, 3.11, 2.54], [6.93, 4.48, 10.07], [7.23, 2.14, 0.3], [1.24, 4.16, 5.73], [1.05, 3.99, 0.26], [10.54, 10.15, 2.0], [6.96, 7.6, 9.74], [3.77, 3.34, 5.61], [7.36, 0.87, 8.9], [9.22, 8.21, 3.94], [2.55, 6.3, 4.99], [9.46, 8.24, 9.62], [1.55, 6.4, 10.31], [9.48, 8.81, 6.74], [7.02, 8.43, 6.3], [10.65, 10.43, 5.08], [8.48, 9.56, 0.72], [4.37, 8.4, 6.76], [9.34, 5.65, 10.68], [8.28, 6.03, 7.72], [2.48, 3.03, 8.29], [5.7, 3.74, 7.66], [3.87, 9.27, 1.25], [9.73, 0.87, 10.62], [2.37, 0.18, 7.18], [7.49, 5.75, 1.91], [5.2, 6.16, 6.36], [6.3, 2.3, 5.32], [4.42, 6.46, 1.21], [10.04, 2.72, 4.43], [1.46, 8.34, 5.55], [7.81, 4.63, 5.07], [9.97, 3.01, 9.57], [0.93, 7.93, 7.95]], "Ti": [[10.15, 9.74, 10.5], [5.64, 6.01, 2.45]], "Zr": [[8.23, 7.46, 0.57], [6.49, 1.82, 7.35], [8.1, 7.91, 7.95], [2.05, 2.3, 6.47], [4.99, 7.83, 10.49], [0.22, 0.89, 3.51], [5.87, 0.77, 10.46], [8.38, 0.83, 1.59], [5.38, 9.44, 2.66], [8.78, 4.65, 9.08], [8.51, 6.21, 3.98], [5.68, 4.34, 5.55], [0.48, 5.71, 1.27], [1.04, 6.43, 6.41], [8.47, 9.9, 5.22], [9.77, 3.86, 6.05], [4.13, 10.07, 7.89], [1.6, 4.67, 9.11], [9.38, 1.38, 8.41], [2.68, 4.45, 4.14], [0.62, 9.69, 6.86]]}}, "density": {"method": "The volume that VASP's r²SCAN+rVV10 gave after the learned potential's quench.", "known_error": "It was 4% from the measured density (root mean square) in 45 oxide glasses and dense films.", "g_per_cm3": 4.65}, "thermal_conductivity": {"method": "Calculated by the harmonic theory of Allen and Feldman, in r²SCAN+rVV10 without spin, by our plane-wave PAW DFT code. That relaxed the cell's atoms again at its volume, to 0.003 eV/Å, and found its force constants by perturbation theory, at 500 eV and Γ. They were interpolated to 4×4×4 wavevectors, with the long-ranged forces of the Born charges. A mode's diffusivity sums its couplings to the others by the heat flux, and we gave that sum's delta function a Gaussian's standard deviation of 1.2 meV, which is four spacings of the lower half of the modes. The modes have Bose–Einstein statistics, and the structure is frozen at every temperature. Anharmonicity, the long free paths of sound waves, any electrons' heat and a film's interfaces are left out.", "known_error": "It usually reads low, and it failed its check on films. For about 55 bulk oxide glasses at room temperature, it gave a median 0.8 of the measured value, and 0.65 to 1.1 for eight in ten. About a quarter of those were measured as diffusivities, which we multiplied by our own heat capacities. For 19 oxide and nitride films the median was 0.8 too, but that range was 0.5 to 1.6, and it predicted the changes between one laboratory's films no better than assuming none. In–Zn and In–Ga–Zn oxides read 0.45 to 0.75, and no oxide of Hf or Zr could be checked. Other temperatures are nearly unchecked, and the cold values can be much lower still, as Si₃N₄'s was at 100 K.", "at_300_k_w_per_m_k": 1.11, "along_x_y_and_z_at_300_k_w_per_m_k": [1.11, 1.04, 1.18], "by_temperature_w_per_m_k": {"100 K": 0.494, "150 K": 0.729, "200 K": 0.9, "250 K": 1.02, "300 K": 1.11, "400 K": 1.22, "500 K": 1.29, "600 K": 1.32}}, "dielectric_response": {"method": "Perturbation theory in r²SCAN+rVV10 by our DFT code, on a shifted 2×2×2 mesh, with the ions' part from the harmonic modes at Γ. One soft mode can dominate that part in a cell.", "known_error": "These weren't themselves checked against measurements. In 356 oxide cells both constants were a median 2% above those of a method in VASP, whose static constant erred by about 25% against measured oxides. That one was 1.6 to 1.8 times too high for five of nine films with much La or Zr, and only 0.4 to 0.6 of the four highest measured constants, those of Nb₂O₅, SrTa₂O₆, LaLuO₃ and a bismuth borate.", "electronic_dielectric_constant": 4.11, "static_dielectric_constant": 20.0, "mean_born_charges_e": {"Al": 2.99, "O": -2.35, "Ti": 4.45, "Zr": 5.08}}, "run_times": ["r²SCAN+rVV10 relaxation, perturbation theory with a field and Allen–Feldman sums in our DFT code (104 atoms): 504 s on 16 vCPUs (AMD EPYC)."]}